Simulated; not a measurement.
{"formula": "Cs2AgInCl6", "space_group": "Fm-3m", "property": "relaxed structure and ground state", "method": {"name": "r²SCAN", "program": "VASP 6.6.1", "in_general": "The crystal is relaxed with density functional theory in VASP, a plane-wave PAW code, using r²SCAN, a meta-GGA functional, with spin. DFT starts from a learned potential's guess (PET-MAD or PET-OMat) where that lies near the starting structure, and from the starting structure too where the guess goes far. A few collinear magnetic orders are tried wherever a moment survives, and the relaxation keeps the starting symmetry unless such an order lowers it. All this is at 0 K, for perfectly ordered crystals, without zero-point energy, spin–orbit coupling, a Hubbard U or long-range dispersion forces. VASP gives the energies, forces and stresses, and our own optimiser moves the atoms and the cell, with the stress corrected for the finite cutoff."}, "structure": {"cell": {"a": 10.511}, "sites": [["Cs", "8c", 0.25, 0.25, 0.25], ["Ag", "4a", 0, 0, 0], ["In", "4b", 0.5, 0.5, 0.5], ["Cl", "24e", 0.2586, 0, 0]], "relaxed_in": "r²SCAN", "starting_structure": "a measured one from the Crystallography Open Database", "before_relaxation": {"space_group": "Fm-3m", "cell": {"a": 10.469}, "sites": [["Cs", "8c", 0.25, 0.25, 0.25], ["Ag", "4a", 0, 0, 0], ["In", "4b", 0.5, 0.5, 0.5], ["Cl", "24e", 0.2602, 0, 0]]}}, "values": {"volume_Å3_per_atom": 29.03, "density_g_per_cm3": 4.01, "formation_energy_eV_per_atom": -1.68, "cohesive_energy_eV_per_atom": 3.11, "band_gap_eV": 1.6, "least_direct_gap_eV": 1.6, "magnetic_order": "none"}, "measured": ["Measured at 213 K: a = 10.469 Å (Tran et al., Materials Horizons, 2017; COD 1546186). The relaxed volume is 1.2% larger. In the measured cell, the relaxed fractional coordinates put every atom within 0.02 Å of its measured place."], "notes_on_the_results": {"notes": ["Relaxed Cs₂AgInCl₆: space group Fm-3m, 10 atoms in the primitive cell, 29.03 Å³ per atom, 4.01 g/cm³", "Neighbours: Cs has 12 Cl at 3.72 Å [CsCl₁₂ cuboctahedron]. Ag has 6 Cl at 2.72 Å [AgCl₆ octahedron]. In has 6 Cl at 2.54 Å [InCl₆ octahedron]. Cl has 1 In at 2.54 Å, 1 Ag at 2.72 Å (In–Cl–Ag 180°) and 4 Cs at 3.72 Å.", "Formation energy: −1.680 eV per atom, from bcc Cs (space group Im-3m), fcc Ag (space group Fm-3m), tetragonal In (space group I4/mmm) and Cl₂ molecules.", "Magnetism: no moments survive from a start with parallel spins.", "Band gap (r²SCAN): 1.60 eV, direct, at Γ."]}, "run_times": {"this_calculation": ["VASP, r²SCAN single point, 2 runs (10 atoms): 80 s (16 k-points, spin-polarised, light settings) and 1.8 min (4×4×4 k-mesh) on 4 vCPUs (Intel Xeon).", "The learned potential PET-OMat, finite-difference Hessian to precondition DFT's relaxation (10 atoms): 12 s on 4 vCPUs (Intel Xeon).", "VASP, r²SCAN relaxation (10 atoms, 16 k-points, 3 steps): 2.5 min on 4 vCPUs (Intel Xeon).", "VASP, r²SCAN single point with band energies (10 atoms, 3×3×3 k-mesh, bands at 22 k-points): 3.5 min on 4 vCPUs (Intel Xeon).", "Together these used 37 vCPU-minutes."]}}